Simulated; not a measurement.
{"formula": "Tl3Mn2ScTe6", "space_group": "C2/m", "property": "plasma frequency and Fermi velocity", "method": {"name": "r²SCAN+rVV10", "program": "The DFT code and BoltzTraP2 26.3.1", "known_error": "In our tests on 28 metals, its plasma frequencies missed the measured ones by 13% in the median and were mostly too high, most of all in the magnets Fe and FeSn, at 1.7 and 2.6 times the measured."}, "notes": ["BoltzTraP2 interpolated the bands from 3693 irreducible k-points. The sums over the Fermi surface are at 300 K, without spin–orbit coupling. The plasma frequency is Drude's, unscreened. All electrons are taken to have one mean free path λ, which isn't calculated. Correlations that make electrons heavier are left out.", "These are the figures of the magnetic order that is given, and can change much with that order.", "The remaining notes are on the crystal's structure and ground state.", "r²SCAN+rVV10 can give a metal moments that are too large, or that the real one lacks, and can choose the wrong order."], "structure": {"cell": {"a": 7.274, "b": 12.561, "c": 8.051, "beta": 107.18}, "sites": [["Tl", "2a", 0, 0, 0], ["Tl", "4g", 0, 0.34, 0], ["Mn", "4h", 0, 0.1683, 0.5], ["Sc", "2d", 0, 0.5, 0.5], ["Te", "4i", 0.2239, 0, 0.6984], ["Te", "8j", 0.2378, 0.3292, 0.7046]], "relaxed_in": "r²SCAN+rVV10", "starting_structure": "a calculated one from the Alexandria database"}, "values": {"plasma_frequency_eV": 2.44, "rms_fermi_velocity_1e5_m_per_s": 4.17, "resistivity_times_mean_free_path_1e-16_ohm_m2": 38.3, "lowest_plasma_frequency_eV": 2.22, "highest_plasma_frequency_eV": 2.75, "resistivity_times_mean_free_path_along_best_axis_1e-16_ohm_m2": 29.8, "resistivity_times_mean_free_path_along_worst_axis_1e-16_ohm_m2": 45.3, "spin_polarisation_of_current_percent": 42}, "ground_state": {"method": "r²SCAN+rVV10", "program": "dft", "energy_above_hull_meV_per_atom": 22, "magnetic_order": "ferromagnetic"}, "notes_on_the_results": {"notes": ["The plasma frequency is 2.75 eV at 4° from [10−1], 2.30 at 2° from [101] and 2.22 along b, with a root mean square of 2.44.", "The resistivity times λ is 29.8 × 10⁻¹⁶ Ω m² at 9° from [10−1], 44.3 at 3° from [101] and 45.3 along b, with a harmonic mean of 38.3.", "The mean plasma frequency is 2.05 eV for the majority spin and 1.31 eV for the minority spin, which add in squares. In these sums the two spins have 0.35 and 0.03 states per eV and atom, with root-mean-square velocities of 3.69 and 7.43 × 10⁵ m/s. With one relaxation time, the current's spin polarisation is 42%, in favour of the majority spin."]}, "run_times": {"this_property": ["r²SCAN+rVV10 single point with band energies, 16 runs (12 atoms, 294 k-points, spin-polarised): from 55 s (bands at 185 k-points) to 2.4 min (bands at 616 k-points) on 16 vCPUs (Intel Xeon), summing to 27 min.", "BoltzTraP2, band interpolation and Boltzmann transport, 4 runs (12 atoms): from 4 s (9 bands, 72 irreducible k-points) to 11 s (10 bands, 1,288 irreducible k-points) on 4 vCPUs, summing to 24 s.", "BoltzTraP2, band interpolation and Boltzmann transport (12 atoms, 10 bands, 3,693 irreducible k-points): 34 s on 32 vCPUs (AMD EPYC).", "Together these used 7.5 vCPU-hours."]}}